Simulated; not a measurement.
{"formula": "W3MoTe4Se4", "space_group": "P3m1", "property": "refractive index and optical absorption", "method": {"name": "r²SCAN with spin–orbit coupling, by independent particles, with the shift that would give HSE06's gap without the coupling, and without excitons, local fields or phonons", "program": "dft", "known_error": "In our tests it missed 15 measured gaps of compounds of Tl, Pb or Bi by 0.4 eV on average, mostly too low, and eight refractive indices were 4% too high."}, "notes": ["Each transition is smeared by 0.1 eV, which limits how well an onset is placed.", "Local fields would lower the index and the absorption most for light polarised perpendicular to its layers. In our tests on four layered semiconductors, that index less the one within the layers was 0.2 to 0.6 too high, so a large birefringence may be half the real one, and a small one many times too small or of the wrong sign.", "The remaining notes are on the crystal's structure and ground state.", "Without spin–orbit coupling, a narrow gap in r²SCAN+rVV10 of a compound of Sb, Te, Hg or Tl can be too wide as well as too narrow.", "With spin–orbit coupling a gap in r²SCAN+rVV10 is usually too narrow, so it needn't be nearer the real one than the gap without."], "values": {"refractive_index_at_long_wavelengths": 3.73, "electronic_permittivity": 13.9, "refractive_index_at_589_nm": 4.23, "refractive_index_at_589_nm_by_polarisation": {"across c": 4.55, "along c": 3.6}, "birefringence_at_long_wavelengths": 0.784, "birefringence_at_589_nm": 0.948, "abbe_number": null, "onset_of_direct_absorption_at_1_per_μm_eV": 1.3, "onset_above_band_gap_eV": 0.64, "onset_of_direct_absorption_at_10_per_μm_eV": 1.71, "direct_absorption_at_589_nm_per_μm": 23, "efficiency_of_an_ideal_solar_cell_0.5_μm_thick_by_direct_absorption_percent": 13.3}, "structure": {"cell": {"a": 3.412, "c": 27.417}, "sites": [["W", "1a", 0, 0, 0], ["W", "1a", 0, 0, 0.4862], ["W", "1b", "1/3", "2/3", 0.2363], ["Mo", "1b", "1/3", "2/3", 0.75], ["Te", "1a", 0, 0, 0.6828], ["Te", "1a", 0, 0, 0.8173], ["Te", "1b", "1/3", "2/3", 0.4187], ["Te", "1b", "1/3", "2/3", 0.5537], ["Se", "1a", 0, 0, 0.1769], ["Se", "1a", 0, 0, 0.2956], ["Se", "1b", "1/3", "2/3", 0.0593], ["Se", "1b", "1/3", "2/3", 0.9406]], "relaxed_in": "r²SCAN+rVV10", "starting_structure": "a calculated one from the Alexandria database"}, "ground_state": {"method": "r²SCAN+rVV10", "program": "dft", "energy_above_hull_meV_per_atom": 42, "magnetic_order": "none"}, "notes_on_the_results": {"notes": ["Every transition is moved up by 0.28 eV, which without the coupling would make the least direct gap 0.90 eV, as in HSE06. The coupling narrows r²SCAN's least direct gap by 0.24 eV, to 0.38 eV, which the shift makes 0.66 eV. It narrows r²SCAN's band gap by 0.24 eV, and the same change turns the 0.90 eV in HSE06 into 0.66 eV.", "Direct absorption that is under 1 per μm, but can still matter in a thick piece, begins at the least direct gap of 0.66 eV.", "Some polarisation reaches 1 per μm at 1.28 eV, and at 1.54 eV all of them do, a spread of 0.26 eV. By axis, it is first reached at 1.28 eV across c and 1.54 eV along c.", "Up to 8 eV, the mean ε₂, smoothed, has peaks of 14 at 3.2 eV and 14 at 5.0 eV.", "Light of 589 nm lies above the direct gap, so the index there is the real part of a complex one, which we haven't tested and which can change fast with the wavelength. The mean index doesn't rise from 656 nm to 486, where it is 4.46 and 4.26, so it has no Abbe number.", "Sunlight (AM1.5G) offers 61.1 mA/cm² above the band gap of 0.66 eV, of which a film 500 nm thick on a mirror, with no reflection at its front, absorbs 38.1. With only the radiative loss of a perfect absorber with that gap, a film's efficiency would be 13.3%.", "Without the coupling, by the same functional and shift, absorption would reach 1 per μm at 1.52 eV, which is 0.62 eV above its band gap of 0.90 eV; the spread between polarisations would be 0.21 eV; at 589 nm the absorption would be 24 per μm and the index 4.30; a film's efficiency would be 16.6%.", "The onsets share the error of HSE06's gap. In our tests on 27 semiconductors to which it gave under 1 eV, HSE06 missed the measured gap by 0.2 eV on average."]}, "run_times": {"this_property": ["r²SCAN single point, 2 runs (12 atoms): 10 s (49 k-points) and 21 s (144 k-points) on 4 vCPUs (AMD EPYC).", "r²SCAN single point with band energies (12 atoms, 144 k-points, bands at 65 k-points): 17 s on 16 vCPUs (AMD EPYC).", "r²SCAN single point with band energies (12 atoms, 144 k-points, bands at 23 k-points): 26 s on 4 vCPUs (AMD EPYC).", "HSE06 single point with band energies (12 atoms, 64 k-points, bands at 5 k-points): 76 s on 16 vCPUs (AMD EPYC).", "HSE06 single point (12 atoms, 64 k-points): 73 s on 16 vCPUs (AMD EPYC).", "r²SCAN+SOC single point with band energies (12 atoms, 64 k-points, with a search for the band edges over many further k-points): 24 s on 16 vCPUs (AMD EPYC).", "r²SCAN+SOC single point with independent-particle optics (12 atoms, 144 k-points, 3,888-point k-mesh for the optics, 144 empty bands): 37 min on 32 vCPUs (AMD EPYC).", "r²SCAN single point with independent-particle optics (12 atoms, 144 k-points, 3,888-point k-mesh for the optics, 72 empty bands): 7.0 min on 16 vCPUs (AMD EPYC).", "r²SCAN single point with independent-particle optics (12 atoms, 144 k-points, 72 empty bands): 9.5 min on 4 vCPUs (AMD EPYC).", "Together these used 23 vCPU-hours."]}}